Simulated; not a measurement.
{"material": "A free film of polar orthorhombic (Pca2₁) HfO2 with (110) faces, 10 layers of cations thick, at its crystal's own lattice, bare", "series": ["A free film of polar orthorhombic (Pca2₁) HfO2 with (110) faces, at its crystal's own lattice, bare. What changes is the thickness.", "A free film of HfO2 with faces that come from the fluorite cube's {110}, 10 layers of cations thick, at its crystal's own lattice, bare. What changes is the phase and its face.", "A free film of a compound in the phase polar orthorhombic (Pca2₁) with (110) faces, 10 layers of cations thick, at its crystal's own lattice, bare. What changes is the compound."], "method": "Plane-wave PAW DFT in VASP 6.6.1, with static nuclei and a 600 eV cutoff, on a neutral periodic film of Hf20O40 with 14 Å of vacuum and a dipole correction. It was cut from the crystal's r²SCAN+rVV10 structure (indexed on a cell of 5.225, 5.015 and 5.038 Å at 90.0°, 90.0° and 90.0°), with a face of 5.038 × 7.242 Å at 90.0°. Energies are on a 2×1 k-mesh that is shifted off Γ. Levels are on a 2×2 one with Γ, which can miss a band's edge, and so are HSE06's energies, as differences from r²SCAN+rVV10's. One-shot HSE06 is HSE06's energy and levels on r²SCAN+rVV10's orbitals, without self-consistency. There is no vibrational energy, substrate or electrode. The learned potential PET-MAD, with an electrostatic term of ours, relaxed 399 arrangements of a face on 2 cuts of the crystal, with the inside held, and then 21 whole films. It also relaxed 4 starts made from the forms that like films take at another thickness or strain, in a smaller cell or in a like compound. With steps from PET-MAD, r²SCAN+rVV10 relaxed 1 structure. No larger cell was searched, and no other phase unless this film or a like one fell into it. Every atom was free, with no symmetry. The other functionals' values are single points on that structure and on its crystal's. Quantum ESPRESSO's are from its version 7.5, on PseudoDojo's norm-conserving files at 90 Ry. By our own marks, a film keeps its phase if at most a twentieth of its middle layers' bonds break, as few are new, and as vectors they lie within 0.35 Å of the crystal's on average. A bond that moves by over 1.2 Å counts as broken.", "known_errors": ["r²SCAN+rVV10's bare surface energies, as means over Wulff shapes, against 17 measured on oxides, nearly all by calorimetry on powders: 28% off on average (our mark is 25%), and 7 are too large in size; the changes between them are 79% off (mark 50%), and 37 of 49 go the right way. This missed our marks. The measurements disagree too: monoclinic ZrO2 has 3.45 J/m² by its heat of solution (Radha et al., 2009), and 1.93 by that of adsorbing water (Drazin and Castro, 2015).", "r²SCAN+rVV10's shifts of the outer atoms, against 18 from diffraction on TiO2, Al2O3, MgO and ZnO: 64% off on average (our mark is 40%), and 12 are too large in size; 16 of 18 have the right sign. This missed our marks.", "The crystals' ionisation energies in HSE06, one-shot or self-consistent, against 9 from photoemission on oxides and GaN: 7% off on average (our mark is 10%), and 3 are too large in size; the changes between them are 71% off (mark 50%), and 24 of 27 go the right way. This missed our marks.", "A search with twice the effort, from another seed, found a lower form, by over 0.02 J/m², in 0 of 40 bare films that keep their phase. The largest gain was 0.00 J/m², or 0% of their mean surface energy.", "The records give the forms so found, but a film with no such start may have missed as much.", "In PBEsol, Quantum ESPRESSO's energies for each area differ from VASP's by 1.1% on average, in 82 of our bare films.", "On average over the 348 of our bare HfO2 films that had both, one-shot HSE06 differs from self-consistent HSE06 by 0.3% in the energy for each area, +0.05 eV (+0.6%) in the ionisation energy and +0.13 eV (+2.5%) in the gap.", "Another code, our DFT code, with its own PAW files, puts the polar, antipolar and tetragonal crystals' r²SCAN+rVV10 energies over the monoclinic's within 2.1 meV per cation of VASP's, and within 3.5%."], "thickness_at_the_crystal's_density_nm": 1.81, "r²SCAN+rVV10_phase": "Of the 84 bonds that its middle has as cut, it has broken 0, and it has made 0 new. As vectors they lie 0.04 Å from the crystal's. The coordination there is 6.8. So it keeps its phase.", "energies": {"about": "The film's energy over that of its crystal, for the area of its two faces, so it's their mean.", "surface_energy_J_per_m2": {"r²SCAN+rVV10": 2.077, "r²SCAN": 1.826, "PBEsol": 1.685, "LDA": 1.875, "one-shot HSE06": 1.675, "PBEsol in Quantum ESPRESSO": 1.674, "spread_as_percent_of_the_main_value": 19}, "the_compound's_usual_phase": "monoclinic (P2₁/c)", "the_film's_energy_over_that_phase's_crystal_meV_per_cation": {"r²SCAN+rVV10": 517.9, "r²SCAN": 477.5, "PBEsol": 443.7, "LDA": 475.6, "one-shot HSE06": 453.3}, "its_own_crystal's_part_of_that_meV_per_cation": {"r²SCAN+rVV10": 44.8, "r²SCAN": 61.7, "PBEsol": 60.0, "LDA": 48.6, "one-shot HSE06": 71.9}}, "r²SCAN+rVV10_stress": {"about": "The film's stress beyond its crystal's, as the mean of its two faces. It's positive where a face would shrink, and x is along the cell's first axis.", "surface_stress_N_per_m": {"xx": -2.71, "yy": 0.77, "xy": -0.01}}, "r²SCAN+rVV10_polarisation": {"cations'_mean_shift_against_the_anions_along_x_y_and_the_normal_A": {"in_the_crystal": [-0.287, 0.0, 0.0], "in_the_film's_middle": [-0.287, 0.0, 0.0]}, "about_that_shift": "The film's is the crystal's, plus the mean change in each middle cation's offset from the centre of the 8 anions that are its nearest in the unstrained crystal.", "that_shift_in_the_middle_along_the_crystal's_as_percent_of_it": 100}, "levels_eV": {"the_top's_vacuum_over_the_bottom's": {"r²SCAN+rVV10": 0.01, "r²SCAN": 0.01, "PBEsol": 0.01, "LDA": 0.01}, "about_the_edges": "Against the vacuum beside each face. The film's own edges are its last filled and first empty levels, wherever in the film they lie. The crystal's edges are those of the bulk, placed by the mean potential at the middle layers' cations, so they leave out surface states and confinement.", "the_film's_own_edges": {"r²SCAN+rVV10": {"top": {"ionisation_energy": 5.85, "electron_affinity": 1.6}, "bottom": {"ionisation_energy": 5.85, "electron_affinity": 1.6}, "gap": 4.25}, "one-shot HSE06": {"top": {"ionisation_energy": 6.6, "electron_affinity": 1.38}, "bottom": {"ionisation_energy": 6.6, "electron_affinity": 1.38}, "gap": 5.22}}, "the_crystal's_edges": {"r²SCAN+rVV10": {"top": {"ionisation_energy": 6.25, "electron_affinity": 1.24}, "bottom": {"ionisation_energy": 6.25, "electron_affinity": 1.24}, "gap": 5.01}, "one-shot HSE06": {"top": {"ionisation_energy": 7.0, "electron_affinity": 0.73}, "bottom": {"ionisation_energy": 7.0, "electron_affinity": 0.73}, "gap": 6.27}}}, "r²SCAN+rVV10_structure": {"about": "Coordinations are Hoppe's effective ones, with their weighted bond lengths. An anion's charge is Bader's, with its hydrogens'. A face's anions are those down to 1.2 Å under its outer layer of cations.", "space_group_within_0.05_A": "P2_1", "its_cut_leaves_two_like_faces": true, "the_crystal": {"coordination": 6.8, "bond_A": 2.131, "bader_charge_e": 2.66, "anions": ["4 O on 3 cations at 2.10 Å, -1.32 e", "4 O on 4 cations at 2.17 Å, -1.34 e"]}, "layers_of_cations_from_the_top": {"coordination": [5.3, 6.7, 6.9, 6.8, 6.8, 6.8, 6.8, 6.9, 6.7, 5.3], "bond_A": [2.06, 2.126, 2.126, 2.131, 2.13, 2.13, 2.131, 2.126, 2.126, 2.061], "bader_charge_e": [2.57, 2.65, 2.66, 2.66, 2.66, 2.66, 2.66, 2.66, 2.65, 2.57]}, "spacings_between_them_A": [1.299, 2.202, 1.495, 2.087, 1.539, 2.087, 1.495, 2.202, 1.299], "their_changes_from_the_crystal's_percent": [-17.3, 7.5, -4.8, 1.9, -2.0, 1.9, -4.8, 7.5, -17.3], "each_face's_anions_and_any_foreign_ones_inside": {"top": ["1 O on 2 cations at 2.00 Å, -1.26 e", "4 O on 3 cations at 2.10 Å, -1.31 e"], "bottom": ["1 O on 2 cations at 2.00 Å, -1.26 e", "4 O on 3 cations at 2.10 Å, -1.31 e"]}, "cell_A": [[5.038, 0.0, 0.0], [0.0, 7.242, 0.0], [0.0, 0.0, 30.6]], "fractional_positions": {"O": "0.5071 0.0445 0.7715; 0.0728 0.6502 0.7707; 0.9897 0.0322 0.7657; 0.5810 0.5263 0.7535; 0.1019 0.3192 0.7284; 0.4951 0.8166 0.7028; 0.6015 0.2068 0.6995; 0.9911 0.8103 0.6994; 0.4968 0.5209 0.6550; 0.1096 0.1307 0.6534; 0.9959 0.5092 0.6512; 0.6107 0.0088 0.6250; 0.1097 0.8011 0.6110; 0.4977 0.3024 0.5846; 0.6100 0.6768 0.5829; 0.9982 0.2877 0.5819; 0.4979 0.0010 0.5361; 0.1123 0.6105 0.5352; 0.9979 0.9869 0.5328; 0.6141 0.4874 0.5065; 0.1140 0.2798 0.4934; 0.4979 0.7803 0.4671; 0.6124 0.1567 0.4647; 0.9979 0.7662 0.4639; 0.4982 0.4796 0.4181; 0.1100 0.0905 0.4170; 0.9977 0.4648 0.4153; 0.6098 0.9662 0.3889; 0.1105 0.7585 0.3748; 0.4960 0.2580 0.3487; 0.6096 0.6366 0.3465; 0.9967 0.2465 0.3450; 0.4911 0.9572 0.3005; 0.1014 0.5604 0.3004; 0.9951 0.9508 0.2971; 0.6020 0.4482 0.2715; 0.0804 0.2411 0.2463; 0.4895 0.7352 0.2342; 0.5724 0.1175 0.2293; 0.0068 0.7229 0.2285", "Hf": "0.7442 0.2634 0.7571; 0.7597 0.8031 0.7560; 0.2476 0.0495 0.7146; 0.2421 0.5734 0.7136; 0.7430 0.7561 0.6447; 0.7509 0.2800 0.6395; 0.2473 0.5333 0.5955; 0.2474 0.0501 0.5910; 0.7476 0.2375 0.5270; 0.7487 0.7556 0.5231; 0.2488 0.0115 0.4768; 0.2475 0.5296 0.4729; 0.7474 0.7172 0.4089; 0.7471 0.2340 0.4044; 0.2510 0.4874 0.3604; 0.2429 0.0111 0.3552; 0.7421 0.1940 0.2864; 0.7475 0.7180 0.2853; 0.2598 0.9644 0.2439; 0.2442 0.5039 0.2428"}}, "run_times": ["a search of the faces with the learned potential PET-MAD, 3 runs (60 atoms): 144 to 241 s each on 16 vCPUs (Intel Xeon).", "relaxations with the learned potential PET-MAD, 3 runs (60 atoms): 21 to 68 s each on 8 vCPUs (AMD EPYC).", "a film's PBEsol single point in Quantum ESPRESSO (60 atoms): 664 s on 16 vCPUs (Intel Xeon).", "a crystal's PBEsol single point in Quantum ESPRESSO (12 atoms): 49 s on 8 vCPUs (AMD EPYC)."]}